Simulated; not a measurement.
{"formula": "K3LiZn2F9", "space_group": "P-3m1", "property": "optical response and colour of a metal", "method": {"name": "r²SCAN", "program": "dft", "known_error": "In our tests on 21 metals, its reflectance near 633 nm missed the measured one by 4 percentage points in the median, but by 19 to 28 in copper, TiN and AuAl₂, and in an earlier test by 38 in VN."}, "notes": ["The spectrum is that of independent particles, without local fields or spin–orbit coupling. The free electrons' damping isn't calculated, but taken as 0.1 eV. The transitions between bands are smeared by 0.1 eV, and their lifetimes, which would smooth peaks and dips, are left out.", "A reflectance is a flat surface's at normal incidence, and the colour is that of its mirror reflection in daylight. They and ε are means over polarisations. The film is free-standing and has that mean ε, and the sunlight is AM1.5G. The sphere is far smaller than the wavelength, and a value for a range is a mean over photon energy.", "These are the figures of the magnetic order that is given, and can change much with that order. The plasma energy and colour can be far off if the moments are false.", "The lowest plasmon is taken as the first energy at which ε₁ rises through zero with an ε₂ under 2, or under 5 if that zero is sharp. The strongest peak of energy loss can lie far higher.", "The remaining notes are on the crystal's structure and ground state.", "Without a U, r²SCAN can turn an insulating oxide or halide with moments into a metal.", "r²SCAN can give a metal moments that are too large, or that the real one lacks, and can choose the wrong order."], "caution": "The crystal's structure or ground state is in some doubt; see the notes after the results.", "values": {"unscreened_plasma_energy_of_free_electrons_eV": 0.92, "least_unscreened_plasma_energy_over_polarisations_eV": 0.57, "polarisation_of_plasmon_and_onset": "across c", "lowest_plasmon_eV": 1.56, "interband_onset_eV": null, "width_of_clear_window_above_plasmon_eV": 8.05, "reflectance_percent": {"450 nm": 1, "550 nm": 1, "633 nm": 0, "650 nm": 1}, "permittivity_at_633_nm": {"ε1": 0.91, "ε2": 0.21}, "interband_ε2": {"0.5 eV": 12, "0.75 eV": 4.7, "1 eV": 2.3, "1.25 eV": 1.2, "1.5 eV": 0.9, "2 eV": 0.2, "3 eV": 0.05, "5 eV": 0.0}, "colour_CIELAB": {"L*": 8, "a*": -1, "b*": -3, "C*": 3}, "sunlight_absorbed_by_an_opaque_piece_percent": 81, "daylight_through_a_10_nm_film_percent": 97, "width_of_hyperbolic_range_eV": 0.0, "absorption_of_a_small_sphere_in_water_um2_per_um3": {"400 to 700 nm": 2.1, "700 to 1350 nm": 17}, "mean_interband_ε2_from_800_to_2500_nm": 3.9}, "structure": {"cell": {"a": 5.632, "c": 6.935}, "sites": [["K", "1a", 0, 0, 0], ["K", "2d", "1/3", "2/3", 0.3461], ["Li", "1b", 0, 0, 0.5], ["Zn", "2d", "1/3", "2/3", 0.8289], ["F", "3e", 0.5, 0, 0], ["F", "6i", 0.1681, 0.8319, 0.6741]], "relaxed_in": "r²SCAN", "starting_structure": "a calculated one from the Alexandria database"}, "ground_state": {"method": "r²SCAN", "program": "dft", "energy_above_hull_meV_per_atom": 0, "magnetic_order": "ferromagnetic", "kind_of_order_is_decided_in_this_method": false}, "notes_on_the_results": {"notes": ["The free electrons' plasma energy is 0.92 eV (1.1 across c and 0.6 along c). The plasmon is given for light polarised across c, where the crystal conducts best. That polarisation's ε₁ first rises through zero at 0.13 eV, but with an ε₂ of 54 that is too damped to count as a plasmon. The lowest zero that is sharp, or has little loss, is the plasmon at 1.56 eV. By axis, the lowest plasmons are: 1.56 eV (a zero at 0.13 eV is too damped) across c and 1.33 eV (a zero at 0.11 eV is too damped) along c.", "Up to 8 eV, the mean ε₂ of the transitions between bands has local peaks of 0.44 at 2.2 eV and 0.24 at 3.8 eV. For light polarised across c, the ε₂ of the transitions between bands is already over 1 at 0.3 eV, the lowest energy that is looked at, so no onset is given. But it falls under 1 higher up. Counting only energies below 5 eV, it stays there longest from 1.40 eV, and that stretch ends at 9.61 eV. It stays under 1 from the plasmon up to 9.61 eV, which is a clear window of 8.05 eV.", "Between 0.5 and 5 eV, a small sphere of it in water absorbs with its most prominent peak at 0.88 eV, where its cross-section for each volume is 49 μm² per μm³ and ε is −3.4 + 1.5i for the polarisation that absorbs most. The sphere's plasmon needs ε₁ near −3.5 and a small ε₂.", "From 0.3 eV, the lowest energy that is looked at, to 0.62 eV, ε₁ is negative for one polarisation and positive for another, and that is the widest of several such stretches. But to count as hyperbolic it has to be larger in size than ε₂ in both, and no such range is 0.05 eV wide. Within that stretch it comes nearest at 0.44 eV, where ε is −12 + 15i across c and 15 + 6.6i along c.", "The remaining notes are on the crystal's structure and ground state.", "The magnetic order is undecided, since the lowest states are too close to rank with confidence.", "The Zn ions lie on a symmetry axis and, by a rough count from the net moment, may have their d level partly filled, and no run started from a Jahn–Teller distortion that alternates from ion to ion. So r²SCAN could have missed a gap that needs such a distortion, or an order of the orbitals or charges.", "The ground state's Fermi level lies about 0.2 eV below a gap of about 6.2 eV, with 1 hole between them for every 15 atoms."]}, "run_times": {"this_property": ["r²SCAN single point with independent-particle optics (15 atoms, 486 k-points, 120 bands, k·p interpolation between the k-points, spin-polarised): 25 s on 16 vCPUs (AMD EPYC)."]}}